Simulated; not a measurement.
{"formula": "CaY2O4", "space_group": "Cmcm", "property": "point defect", "of": {"defect": "N on O's site", "site": ["O", "4a", 0, 0, 0]}, "method": {"name": "HSE06 supercell at one k-point, with the atoms held where r²SCAN left them after a search in PBEsol, and corrected for its size", "program": "VASP 6.6.1, with our DFT code for the band gap and the permittivities, and pydefect 0.10.1 for the correction"}, "notes": ["Charges from +1 to −1 were calculated, in a supercell of 70 atoms whose images lie 9.9 Å apart. There, at one mean-value k-point, away from Γ, VASP relaxed twelve defect structures with PBEsol, and then, with r²SCAN, the best at each charge that the defect held. A relaxation stops, often at its first step in the second functional, once it is predicted to gain under 4 meV more in the first or 8 meV in the second, and that gain is counted. One that runs out of steps may have up to 50 meV left. The size correction (after Kumagai and Oba) uses a static permittivity of 17 to 45 by axis. Of three sites it is on the one that is lowest at a charge of −1, by 0.39 and 0.81 eV in PBEsol. Its other charges were started only there, and on another site its levels may differ.", "Each charge's spin was chosen at a k-point that splits degenerate levels, and in PBEsol unless another came close there, so a higher one may be the true one. Only the nearest neighbours are listed, so longer bonds may be left out.", "The remaining notes are on the crystal's structure and ground state.", "The gap in r²SCAN is typically 20 to 30% too narrow, by our tests."], "caution": "Some of these results are doubtful; see the notes after them.", "structure": {"cell": {"a": 3.299, "b": 10.991, "c": 10.884}, "sites": [["Ca", "4c", 0, 0.1122, 0.25], ["Y", "8f", 0, 0.3677, 0.0745], ["O", "4a", 0, 0, 0], ["O", "4c", 0, 0.4673, 0.25], ["O", "8f", 0, 0.2673, 0.6133]], "relaxed_in": "r²SCAN", "starting_structure": "a calculated one from the Materials Project"}, "values": {"host_band_gap_eV": 4.72, "stable_charges": [1, 0, -1], "transition_levels": [{"charges": "+1/0", "above_valence_band_eV": 0.82, "below_conduction_band_eV": 3.9}, {"charges": "0/-1", "above_valence_band_eV": 2.02, "below_conduction_band_eV": 2.7}]}, "ground_state": {"method": "r²SCAN", "program": "our DFT code", "energy_above_hull_meV_per_atom": 74, "magnetic_order": "none"}, "notes_on_the_results": {"notes": ["VASP then ran HSE06 on three of the defect's structures and on the perfect cell, with the atoms held. Those are the states that were stable in r²SCAN or might become so, and the hybrid hasn't tested any other charge. The valence-band top is the perfect cell's highest level, moved by r²SCAN's step from its k-point to the true top, and the gap of 4.7 eV is HSE06's by our DFT code.", "As the Fermi level rises through the gap, the defect's charge goes from +1 to 0, then −1. (+1/0) lies 0.82 eV above the valence-band top and 3.90 eV below the conduction-band bottom. (0/−1) lies 2.02 eV above the valence-band top and 2.70 eV below the conduction-band bottom.", "Counting from the valence-band top, the study from r²SCAN's energies, in the same gap, has (+1/0) at 0.93 eV; (0/−1) at 2.05 eV.", "At a charge of −1, it has 4 Y at 2.31 Å, where O had 4 Y at 2.34 Å. At a charge of 0, with one unpaired electron and 77% of the atoms' spin on one N, it has 4 Y at 2.38 Å, where O had 4 Y at 2.34 Å. At a charge of +1, with two unpaired electrons and 75% of the atoms' spin on one N, it has 4 Y at 2.46 Å, where O had 4 Y at 2.34 Å.", "HSE06 often makes so wide a gap too narrow, by a few tenths of an eV or, in the widest, by over 2 eV, so levels may lie further from one edge or both than is given, and one just inside the true gap may be missed.", "The remaining notes are on the crystal's structure and ground state.", "Another structure of this formula, one from the Materials Project in space group Fd-3m, lies 17 meV per atom below the crystal."], "on_the_method": {"known_error": "Only two deep acceptors' levels were checked, which were 0.06 and 0.13 eV deeper than measured."}}, "run_times": {"this_property": ["Our DFT code, r²SCAN single point (14 atoms, 81 k-points): 7 s on 4 vCPUs (AMD EPYC).", "Our DFT code, HSE06 single point (14 atoms, 24 k-points): 10 s on 16 vCPUs (AMD EPYC).", "Our DFT code, r²SCAN single point with band energies (14 atoms, 96 k-points, bands at 4 k-points): 7 s on 4 vCPUs (AMD EPYC).", "Our DFT code, r²SCAN DFPT Γ-point phonons, permittivity and Born charges with their ground state (14 atoms, 81 k-points, further k-points of its own for the field's response): 35 s on 16 vCPUs (AMD EPYC).", "pydefect, finite-size charge corrections, 13 runs: 2 to 3 s each on 4 vCPUs (AMD EPYC), summing to 34 s.", "Its runs, timed or not, include those on the perfect crystal, and the semilocal search for the defect's structures."]}}